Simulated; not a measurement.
{"formula": "Sr2CaNbO6", "space_group": "C2/m", "property": "magnetic ground state among collinear orders", "method": {"name": "r²SCAN", "program": "dft", "known_error": "On oxides and halides that come out as metals without a U in our tests, it told rightly whether a magnet has a net moment or is an antiferromagnet in 25 of 44, and gave moments to 32 of 38 that have no magnetic order. Its competing phases and elements may have used any of our builds. Put on one zero, their energies agreed within 0.13 meV per atom in nine of ten, but about one magnetic run in fifty ended in another state."}, "notes": ["The moments are spins alone, and a site's is that within a sphere whose radius is about 0.4 of its atom's shortest bond.", "A label such as O1 counts that element's sites, in the structure's order.", "r²SCAN can give a metal moments that are too large, or that the real one lacks, and can choose the wrong order."], "caution": "Some of these results are doubtful; see the notes after them.", "values": {"magnetic_order": "ferromagnetic", "kind_of_order_is_decided_in_this_method": true, "net_moment_μB_per_formula_unit": 1.0, "magnetisation_T": 0.081, "site_moments_μB": {"Nb": -0.03, "O1": 0.21, "O2": 0.14}, "spin_polarisation_at_fermi_level_percent": -100, "whole_band_gap_of_the_insulating_spin_eV": 4.46, "list_of_orders": [{"order": "parallel spins", "energy_meV_per_magnetic_atom": 0}, {"order": "spins opposed in none of the O1–O1 pairs at 3.47 Å and all at 4.64 Å", "energy_meV_per_magnetic_atom": 4.7}, {"order": "spins opposed in half of the O1–O1 pairs at 3.47 Å and all at 4.64 Å", "energy_meV_per_magnetic_atom": 5.0}, {"order": "spins opposed in half of the O1–O1 pairs at 3.47 Å and none at 4.64 Å", "energy_meV_per_magnetic_atom": 5.5}, {"order": "spins opposed in all of the O1–O1 pairs at 3.47 Å and none at 4.64 Å", "energy_meV_per_magnetic_atom": 6.0}]}, "structure": {"cell": {"a": 10.099, "b": 5.891, "c": 5.895, "beta": 124.73}, "sites": [["Sr", "4i", 0.2471, 0, 0.7287], ["Ca", "2a", 0, 0, 0], ["Nb", "2d", 0, 0.5, 0.5], ["O", "4i", 0.2719, 0, 0.1738], ["O", "8j", 0.0555, 0.2646, 0.3262]], "relaxed_in": "r²SCAN", "starting_structure": "a calculated one from the Alexandria database"}, "ground_state": {"method": "r²SCAN", "program": "dft", "energy_above_hull_meV_per_atom": 109}, "notes_on_the_results": {"notes": ["By their coarse meshes of k-points, the list's energies can be several meV off.", "The polarisation is averaged over about 0.1 eV, and is negative since it favours the minority spin.", "This is the lowest state found from 13 collinear starts. The list's distances and energies, per O, are from rougher runs with fewer k-points, on the structure relaxed from parallel spins. With the two compared states relaxed and with the full k-points, the best other state lies 4.4 meV per O higher. The list leaves out further states, from +7.6 up.", "It is a half-metal, with its gap in the majority spin. The crystal's carriers and moments are those of holes in its anions' p bands. A functional without exact exchange spreads such holes too far, and so can a hybrid on the same symmetric structure. A real crystal would probably trap them, on single anions or in bonds between two, and not be a magnetic metal."]}}